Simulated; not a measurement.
{"formula": "K2BaTa2O7", "space_group": "I4/mmm", "property": "elastic stiffness", "method": {"name": "r²SCAN, from the stresses under strains of about 1% with the atoms relaxed, at 0 K", "program": "dft", "known_error": "In our tests of r²SCAN on semiconductors and insulators without moments, the bulk modulus was typically 6% from the measured one (167 crystals), and the shear modulus 4%, mostly too high (57)."}, "notes": ["The constants are the independent ones, in Voigt's notation, with x along a and y in the plane of a and b.", "The first three moduli are a polycrystal's, as Hill's means of Reuss's and Voigt's bounds, and they give the sound speeds and the Debye temperature. The hydrostatic bulk modulus is a single crystal's, in the limit of zero pressure. The minimum conductivity is Cahill's estimate of what vibrations alone would carry in the same solid fully disordered, at high temperature, and isn't the crystal's.", "An elastically stable crystal can still have unstable vibrations.", "The values leave out spin–orbit coupling.", "The remaining notes are on the crystal's structure and ground state.", "The gap in r²SCAN is typically 20 to 30% too narrow, by our tests."], "values": {"bulk_modulus_GPa": 110, "shear_modulus_GPa": 59.7, "young_modulus_GPa": 152, "poisson_ratio": 0.27, "elastically_stable": true, "elastic_constants_GPa": {"C11": 297, "C12": 59.8, "C13": 49.5, "C33": 141, "C44": 31.9, "C66": 86.4}, "density_g_per_cm3": 6.48, "hydrostatic_bulk_modulus_GPa": 103, "bulk_modulus_bounds_GPa": [103, 117], "shear_modulus_bounds_GPa": [51.0, 68.5], "universal_anisotropy_index": 1.9, "bulk_over_shear_modulus": 1.84, "young_moduli_along_x_y_z_GPa": [273, 273, 128], "linear_compressibilities_along_x_y_z_per_TPa": [2.02, 2.02, 5.66], "longitudinal_sound_speed_km_per_s": 5.41, "transverse_sound_speed_km_per_s": 3.04, "mean_sound_speed_km_per_s": 3.38, "debye_temperature_K": 410, "minimum_lattice_thermal_conductivity_W_per_m_K": 1.1}, "structure": {"cell": {"a": 4.011, "c": 21.963}, "sites": [["K", "4e", 0, 0, 0.1932], ["Ba", "2a", 0, 0, 0], ["Ta", "4e", 0, 0, 0.401], ["O", "2b", 0, 0, 0.5], ["O", "4e", 0, 0, 0.3171], ["O", "8g", 0, 0.5, 0.0916]], "relaxed_in": "r²SCAN", "starting_structure": "a calculated one, made by putting other elements into a structure from the Materials Project or the Crystallography Open Database and relaxing it with the learned potential PET-OMat"}, "ground_state": {"method": "r²SCAN", "program": "dft", "energy_above_hull_meV_per_atom": 0, "magnetic_order": "none"}, "run_times": {"this_property": ["r²SCAN relaxation in a fixed cell for the elastic constants, 5 runs (12 atoms, 100 k-points): from 11 s (2 steps) to 31 s (6 steps) on 4 vCPUs, summing to 1.8 min."]}}